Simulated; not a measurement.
{"formula": "Nb2Fe3Ge", "space_group": "R-3m", "property": "band gap", "method": {"name": "HSE06, without phonons or spin–orbit coupling", "program": "dft", "known_error": "In our tests HSE06 closed several narrow gaps, of up to 0.3 eV, and an optical one of 0.75 eV. A zero can also be false where the real crystal has a lower symmetry."}, "notes": ["The remaining notes are on the crystal's structure and ground state.", "r²SCAN puts the magnetic metals Cr, Fe and Co too low in energy beside many of their compounds, so one that has been made can seem unstable, most of all where that element is among its competing phases.", "r²SCAN can give a metal moments that are too large, or that the real one lacks, and can choose the wrong order."], "caution": "The crystal's structure or ground state is in some doubt; see the notes after the results.", "structure": {"cell": {"a": 4.854, "c": 12.272}, "sites": [["Nb", "6c", 0, 0, 0.375], ["Fe", "9d", 0.5, 0, 0.5], ["Ge", "3a", 0, 0, 0]], "relaxed_in": "r²SCAN", "starting_structure": "a calculated one from the Alexandria database"}, "values": {"band_gap_eV": 0.0}, "ground_state": {"method": "r²SCAN", "program": "dft", "energy_above_hull_meV_per_atom": 29, "band_gap_eV": 0.0, "magnetic_order": "antiferromagnetic"}, "notes_on_the_results": {"notes": ["The remaining notes are on the crystal's structure and ground state.", "Another structure of this formula, one built by analogy with a form of Nb₂Co₃Ge, in space group P6_3/mmc, lies 10 meV per atom below the crystal."]}, "run_times": {"this_property": ["HSE06 single point with band energies (12 atoms, 108 k-points, bands at 12 k-points, spin-polarised): 84 s on 16 vCPUs (AMD EPYC).", "HSE06 single point (12 atoms, 108 k-points, spin-polarised): 36 s on 16 vCPUs (AMD EPYC).", "Together these used 32 vCPU-minutes."]}}